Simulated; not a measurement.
{"formula": "KDy2Cl7", "space_group": "P2_1/c", "property": "effective masses", "method": {"name": "r²SCAN+rVV10 without spin–orbit coupling or phonons, as the bare bands' conductivity masses, averaged over each edge's carriers at 300 K", "program": "Our DFT code and BoltzTraP2 26.3.1"}, "notes": ["A carrier's mass is the harmonic mean over directions.", "The distance to the next band is the least at one k-point, among the states within 0.1 eV of the edge.", "Real 4f levels, which are left out, can lie within the gap, and then take the place of a band edge.", "The remaining notes are on the crystal's structure and ground state.", "Dy is calculated as trivalent, with its 4f electrons held in the core, so their moment and levels are left out. Its PAW file is pslibrary's, regenerated with an added f projector that was set by agreement with VASP.", "The gap in r²SCAN+rVV10 is usually too narrow, but the 4f levels that are left out, above all Pr's and Tb's, can really lie inside a wide gap, and make the real one narrower still."], "caution": "Some of these results are doubtful; see the notes after them.", "structure": {"cell": {"a": 6.821, "b": 12.524, "c": 12.46, "beta": 89.74}, "sites": [["K", "4e", 0.1987, 0.2094, 0.4591], ["Dy", "4e", 0.2128, 0.5366, 0.2624], ["Dy", "4e", 0.2903, 0.6611, 0.7535], ["Cl", "4e", -0.0068, 0.7087, 0.3198], ["Cl", "4e", 0.0437, 0.5706, 0.6134], ["Cl", "4e", 0.0783, 0.522, 0.8718], ["Cl", "4e", 0.2638, 0.6847, 0.0995], ["Cl", "4e", 0.4369, 0.0667, 0.6215], ["Cl", "4e", 0.4401, 0.0916, 0.885], ["Cl", "4e", 0.4849, 0.6715, 0.335]], "relaxed_in": "r²SCAN+rVV10", "starting_structure": "a calculated one from the Materials Project"}, "values": {"electron_mass_mₑ": 2.1, "electron_masses_by_direction_mₑ": {"at 5° from the normal to the bc plane": 1.5, "along b": 2.2, "at 5° from c": 3.4}, "electron_density_of_states_mass_mₑ": 2.0, "effective_density_of_conduction_states_at_300_K_per_cm3": 7e+19, "conduction_bottom_at": "Γ", "distance_to_the_next_conduction_band_eV": 0.0, "hole_mass_mₑ": 6.1, "hole_masses_by_direction_mₑ": {"at 2° from the normal to the bc plane": 3.5, "at 2° from c": 5.9, "along b": 25}, "hole_density_of_states_mass_mₑ": 5.8, "effective_density_of_valence_states_at_300_K_per_cm3": 3.5e+20, "valence_top_at": "Γ", "distance_to_the_next_valence_band_eV": 0.0}, "ground_state": {"method": "r²SCAN+rVV10", "program": "our DFT code", "energy_above_hull_meV_per_atom": 0, "magnetic_order_without_4f_moments": "none"}, "notes_on_the_results": {"on_the_method": {"known_error": "We have no test on bands as narrow as its holes', whose masses depend strongly on the functional, and whose real carriers often hop as small polarons."}}, "run_times": {"this_property": ["Our DFT code, r²SCAN+rVV10 single point with band energies, 6 runs (40 atoms, 8 k-points): from 26 s (bands at 20 k-points) to 2.5 min (bands at 320 k-points) on 16 vCPUs (AMD EPYC), summing to 8.8 min.", "BoltzTraP2, band interpolation and Boltzmann transport (40 atoms, 27 bands, 276 irreducible k-points): 15 s on 4 vCPUs (AMD EPYC).", "Together these used 2.4 vCPU-hours."]}}